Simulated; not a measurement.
{"formula": "RbICl4", "space_group": "I4/mcm", "property": "electric field gradients and quadrupole couplings", "method": {"name": "r²SCAN+rVV10", "program": "dft", "known_error": "In our tests on 74 crystals, 83 quadrupole couplings of various elements lay typically 10% from the measured ones, and within 25% four times in five, though small ones can be far off."}, "notes": ["The gradients are for atoms at rest. Vzz is the tensor's principal value of largest size. A coupling is the size of eQVzz/h, for the isotope's tabulated quadrupole moment Q (Stone, IAEA, INDC(NDS)-0833, 2021).", "Spin–orbit coupling is left out, which can move the gradients at and beside I. In our tests it moved some heavy elements' by next to nothing, and Bi's in Bi₂Se₃ by over half.", "The remaining notes are on the crystal's structure and ground state.", "The gap of a halide in r²SCAN+rVV10 is typically 25 to 35% too narrow, by our tests."], "structure": {"cell": {"a": 7.632, "c": 13.671}, "sites": [["Rb", "4a", 0, 0, 0.25], ["I", "4d", 0, 0.5, 0], ["Cl", "16l", 0.1667, 0.6667, 0.129]], "relaxed_in": "r²SCAN+rVV10", "starting_structure": "a calculated one from the Open Quantum Materials Database"}, "values": {"sites": {"Rb": {"Vzz_1e21_V_per_m2": 1.1, "asymmetry": 0.0, "isotope": "87Rb", "quadrupole_coupling_size_MHz": 3.55, "highest_NQR_line_MHz": 1.77}, "I": {"Vzz_1e21_V_per_m2": -183, "asymmetry": 0.01, "isotope": "127I", "quadrupole_coupling_size_MHz": 3041, "highest_NQR_line_MHz": 912}, "Cl": {"Vzz_1e21_V_per_m2": 23.4, "asymmetry": 0.02, "Vzz_axis": "towards a neighbouring I", "isotope": "35Cl", "quadrupole_coupling_size_MHz": 46.3, "highest_NQR_line_MHz": 23.1}}}, "ground_state": {"method": "r²SCAN+rVV10", "program": "dft", "energy_above_hull_meV_per_atom": 12, "magnetic_order": "none"}, "notes_on_the_results": {"notes": ["Among the atoms of Cl, Vzz lies along 4 different directions.", "By Löwdin's projections, Cl's p orbital along the axis of Vzz holds 1.54 electrons, and the two across it 1.96 each on average. These counts move charge from anions to cations, so they compare only between sites with like neighbours, and to about 0.03 electron. In our tests such counts followed large changes of a gradient, but not always those of about 10%.", "The remaining notes are on the crystal's structure and ground state.", "The crystal lies 12 meV per atom above another structure of this formula, one from Alexandria in space group C2/c."]}, "run_times": {"this_property": ["r²SCAN+rVV10 single point with electric field gradients (12 atoms, 5×5×5 k-mesh): 30 s on 4 vCPUs (Intel Xeon).", "r²SCAN+rVV10 single point (12 atoms, 5×5×5 k-mesh): 22 s on 4 vCPUs (Intel Xeon).", "Together these used 3.5 vCPU-minutes."]}}